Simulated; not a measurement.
{"formula": "CaSnSe2", "space_group": "P4/nmm", "property": "Mössbauer parameters", "of": {"nucleus": "119Sn"}, "method": {"name": "r²SCAN+rVV10", "program": "dft", "known_error": "In our tests its isomer shifts missed 27 measured ones by 0.12 mm/s on average, and its splittings were typically a quarter off, and too large for tin(II)."}, "notes": ["The parameters are for atoms at rest. Velocities are for the γ ray of 23.87 keV. The splitting has the sign of eQVzz, for the excited level's tabulated quadrupole moment Q of −132 mb (Stone, IAEA, INDC(NDS)-0833, 2021).", "The isomer shift is against CaSnO₃ or SnO₂, from the density at the nucleus by a straight line that is fitted to the measured shifts of 27 sites. How well it ranks similar crystals hasn't been tested.", "Spin–orbit coupling is left out, which can move the gradients at and beside Sn. In our tests it moved some heavy elements' by next to nothing, and Bi's in Bi₂Se₃ by over half."], "caution": "The crystal's structure or ground state is in some doubt; see the notes after the results.", "structure": {"origin_choice": 2, "cell": {"a": 4.209, "c": 11.978}, "sites": [["Ca", "2c", 0.25, 0.25, 0.1247], ["Sn", "2c", 0.25, 0.25, 0.6275], ["Se", "2c", 0.25, 0.25, 0.3702], ["Se", "2c", 0.25, 0.25, 0.8766]], "relaxed_in": "r²SCAN+rVV10", "starting_structure": "a calculated one from the Open Quantum Materials Database"}, "values": {"sites": {"Sn": {"isomer_shift_mm_per_s": 3.8, "quadrupole_splitting_mm_per_s": -0.55, "Vzz_1e21_V_per_m2": 6.69, "asymmetry": 0, "Vzz_axis": "along c (towards a neighbouring Se)"}}}, "ground_state": {"method": "r²SCAN+rVV10", "program": "dft", "energy_above_hull_meV_per_atom": 40, "magnetic_order": "none"}, "notes_on_the_results": {"notes": ["By Löwdin's projections, Sn's valence shell holds 1.89 s and 1.71 p electrons, of which the p orbital along the axis of Vzz holds 0.53 electrons, and the two across it 0.59 each on average. These counts move charge from anions to cations, so they compare only between sites with like neighbours, and to about 0.03 electron. In our tests an imbalance of under 0.2 electron followed the gradient poorly. In a few test crystals an s electron was worth about +3.6 mm/s of shift, and a p electron −0.4.", "The remaining notes are on the crystal's structure and ground state.", "The crystal's relaxation began in space group P2_1/m with 8 atoms in the primitive cell, and ended within 0.03 Å of the higher symmetry of space group P4/nmm.", "Another structure of this formula, one from Alexandria in space group P4/mmm, lies 16 meV per atom below the crystal.", "In r²SCAN+rVV10, a gap as narrow as this crystal's is often half the real one, or less."]}, "run_times": {"this_property": ["r²SCAN+rVV10 single point with electric field gradients (8 atoms, 196 k-points): 17 s on 4 vCPUs (AMD EPYC).", "r²SCAN+rVV10 single point (8 atoms, 196 k-points): 23 s on 4 vCPUs (AMD EPYC).", "Together these used 2.7 vCPU-minutes."]}}